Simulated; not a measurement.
{"formula": "Tl2Nb6VCl18", "space_group": "R-3", "property": "infrared spectrum", "method": {"name": "r²SCAN+U (U = 1 eV on V), from the harmonic vibrations at Γ and the Born charges, with those charges from Berry phases, and with the electronic permittivity in HSE06", "program": "dft", "known_error": "In our tests of r²SCAN on 200 measured infrared and Raman lines of 41 crystals, half of the frequencies were within 1.6% and nine in ten within 7%, soft ones worst, but no intensity was compared with a measurement; none of those tests was on a magnet."}, "notes": ["In our tests HSE06's electronic permittivity was 5% below the measured one in MnO, and 7 to 25% below PBEsol+U's in four oxides.", "By symmetry, the optical modes are 13Ag + 13Eg, seen in Raman spectra alone; and 13Au + 13Eu, seen in infrared spectra alone.", "Only a few kinds of bond are examined in naming a mode's motion, so it may also stretch others.", "The lines are at their harmonic, transverse frequencies. Stability away from Γ wasn't calculated. Intensities are areas, averaged over directions and for a mole of the formula as it's written. A relative one has the largest as 100, and is null where symmetry forbids the line. Brackets give the direction of the field that is absorbed. Only the main shares of the kinetic energy are given.", "The values leave out spin–orbit coupling.", "The remaining notes are on the crystal's structure and ground state.", "In our tests on five chlorides and bromides, the gap in r²SCAN with a U was up to 1.5 eV too narrow.", "r²SCAN+U can choose the wrong magnetic order, or give one to a crystal that really has none."], "caution": "Some of these results are doubtful; see the notes after them.", "values": {"infrared_active_lines": 26, "strongest_line_cm-1": 221, "its_intensity_km_per_mol": 1028, "total_intensity_km_per_mol": 4035, "highest_polar_longitudinal_frequency_cm-1": 350, "lines": [{"frequency_cm-1": 27, "symmetry": "Eg", "relative_intensity": null, "raman_active": true, "kinetic_energy": "Tl 99%"}, {"frequency_cm-1": 27, "symmetry": "Eu (⊥ c)", "relative_intensity": 11, "raman_active": false, "kinetic_energy": "Tl 75%"}, {"frequency_cm-1": 35, "symmetry": "Ag", "relative_intensity": null, "raman_active": true, "kinetic_energy": "Tl 99%"}, {"frequency_cm-1": 42, "symmetry": "Au (∥ c)", "relative_intensity": 6, "raman_active": false, "kinetic_energy": "Tl 75%"}, {"frequency_cm-1": 66, "symmetry": "Eg", "relative_intensity": null, "raman_active": true, "kinetic_energy": "Cl 75%, Nb 25%"}, {"frequency_cm-1": 80, "symmetry": "Ag", "relative_intensity": null, "raman_active": true, "kinetic_energy": "Cl 71%, Nb 28%"}, {"frequency_cm-1": 110, "symmetry": "Eu (⊥ c)", "relative_intensity": 0, "raman_active": false, "kinetic_energy": "Cl 92%"}, {"frequency_cm-1": 116, "symmetry": "Eu (⊥ c)", "relative_intensity": 0, "raman_active": false, "kinetic_energy": "Cl 74%, V 19%"}, {"frequency_cm-1": 116, "symmetry": "Eg", "relative_intensity": null, "raman_active": true, "kinetic_energy": "Cl 99%"}, {"frequency_cm-1": 121, "symmetry": "Au (∥ c)", "relative_intensity": 0, "raman_active": false, "kinetic_energy": "Cl 72%, V 21%"}, {"frequency_cm-1": 122, "symmetry": "Eu (⊥ c)", "relative_intensity": 2, "raman_active": false, "kinetic_energy": "Cl 85%"}, {"frequency_cm-1": 130, "symmetry": "Ag", "relative_intensity": null, "raman_active": true, "kinetic_energy": "Cl 92%"}, {"frequency_cm-1": 135, "symmetry": "Au (∥ c)", "relative_intensity": 1, "raman_active": false, "kinetic_energy": "Cl 80%, Nb 18%"}, {"frequency_cm-1": 137, "symmetry": "Ag", "relative_intensity": null, "raman_active": true, "kinetic_energy": "Cl 99%"}, {"frequency_cm-1": 146, "symmetry": "Eg", "relative_intensity": null, "raman_active": true, "kinetic_energy": "Cl 81%, Nb 19%"}, {"frequency_cm-1": 147, "symmetry": "Au (∥ c)", "relative_intensity": 3, "raman_active": false, "kinetic_energy": "Cl 89%"}, {"frequency_cm-1": 151, "symmetry": "Eu (⊥ c)", "relative_intensity": 8, "raman_active": false, "kinetic_energy": "Cl 83%"}, {"frequency_cm-1": 152, "symmetry": "Eg", "relative_intensity": null, "raman_active": true, "kinetic_energy": "Cl 82%, Nb 18%"}, {"frequency_cm-1": 155, "symmetry": "Ag", "relative_intensity": null, "raman_active": true, "kinetic_energy": "Cl 94%"}, {"frequency_cm-1": 158, "symmetry": "Eg", "relative_intensity": null, "raman_active": true, "kinetic_energy": "Cl 50%, Nb 50%"}, {"frequency_cm-1": 158, "symmetry": "Au (∥ c)", "relative_intensity": 4, "raman_active": false, "kinetic_energy": "Cl 92%"}, {"frequency_cm-1": 166, "symmetry": "Au (∥ c)", "relative_intensity": 5, "raman_active": false, "kinetic_energy": "Cl 41%, V 41%, Nb 17%"}, {"frequency_cm-1": 166, "symmetry": "Ag", "relative_intensity": null, "raman_active": true, "kinetic_energy": "Cl 66%, Nb 34%"}, {"frequency_cm-1": 168, "symmetry": "Eg", "relative_intensity": null, "raman_active": true, "kinetic_energy": "Cl 63%, Nb 37%"}, {"frequency_cm-1": 169, "symmetry": "Eu (⊥ c)", "relative_intensity": 1, "raman_active": false, "kinetic_energy": "Cl 53%, Nb 41%"}, {"frequency_cm-1": 176, "symmetry": "Ag", "relative_intensity": null, "raman_active": true, "kinetic_energy": "Cl 62%, Nb 38%"}, {"frequency_cm-1": 177, "symmetry": "Eg", "relative_intensity": null, "raman_active": true, "kinetic_energy": "Cl 63%, Nb 37%"}, {"frequency_cm-1": 183, "symmetry": "Au (∥ c)", "relative_intensity": 1, "raman_active": false, "kinetic_energy": "Cl 73%, Nb 25%"}, {"frequency_cm-1": 192, "symmetry": "Eu (⊥ c)", "relative_intensity": 11, "raman_active": false, "kinetic_energy": "Cl 60%, V 25%"}, {"frequency_cm-1": 208, "symmetry": "Eg", "relative_intensity": null, "raman_active": true, "kinetic_energy": "Cl 76%, Nb 24%", "motion": "stretches Nb–Cl"}, {"frequency_cm-1": 219, "symmetry": "Au (∥ c)", "relative_intensity": 57, "raman_active": false, "kinetic_energy": "Cl 74%", "motion": "stretches V–Cl and Nb–Cl"}, {"frequency_cm-1": 221, "symmetry": "Eu (⊥ c)", "relative_intensity": 100, "raman_active": false, "kinetic_energy": "Cl 73%, V 15%", "motion": "stretches V–Cl and Nb–Cl"}, {"frequency_cm-1": 228, "symmetry": "Ag", "relative_intensity": null, "raman_active": true, "kinetic_energy": "Cl 72%, Nb 28%"}, {"frequency_cm-1": 229, "symmetry": "Ag", "relative_intensity": null, "raman_active": true, "kinetic_energy": "Cl 81%, Nb 19%"}, {"frequency_cm-1": 234, "symmetry": "Au (∥ c)", "relative_intensity": 0, "raman_active": false, "kinetic_energy": "Nb 58%, Cl 30%"}, {"frequency_cm-1": 236, "symmetry": "Eu (⊥ c)", "relative_intensity": 1, "raman_active": false, "kinetic_energy": "Nb 52%, Cl 31%, V 17%"}, {"frequency_cm-1": 248, "symmetry": "Eu (⊥ c)", "relative_intensity": 0, "raman_active": false, "kinetic_energy": "Cl 87%", "motion": "stretches Nb–Cl"}, {"frequency_cm-1": 253, "symmetry": "Au (∥ c)", "relative_intensity": 0, "raman_active": false, "kinetic_energy": "Cl 85%", "motion": "stretches Nb–Cl"}, {"frequency_cm-1": 264, "symmetry": "Ag", "relative_intensity": null, "raman_active": true, "kinetic_energy": "Cl 69%, Nb 31%", "motion": "stretches Nb–Cl"}, {"frequency_cm-1": 265, "symmetry": "Eg", "relative_intensity": null, "raman_active": true, "kinetic_energy": "Cl 98%", "motion": "stretches Nb–Cl"}, {"frequency_cm-1": 273, "symmetry": "Au (∥ c)", "relative_intensity": 15, "raman_active": false, "kinetic_energy": "Cl 76%, Nb 23%", "motion": "stretches Nb–Cl"}, {"frequency_cm-1": 276, "symmetry": "Eu (⊥ c)", "relative_intensity": 32, "raman_active": false, "kinetic_energy": "Cl 76%, Nb 23%", "motion": "stretches Nb–Cl"}, {"frequency_cm-1": 282, "symmetry": "Eg", "relative_intensity": null, "raman_active": true, "kinetic_energy": "Cl 62%, Nb 38%", "motion": "stretches Nb–Cl"}, {"frequency_cm-1": 283, "symmetry": "Ag", "relative_intensity": null, "raman_active": true, "kinetic_energy": "Cl 64%, Nb 36%", "motion": "stretches Nb–Cl"}, {"frequency_cm-1": 313, "symmetry": "Eg", "relative_intensity": null, "raman_active": true, "kinetic_energy": "Cl 97%", "motion": "stretches Nb–Cl"}, {"frequency_cm-1": 327, "symmetry": "Eu (⊥ c)", "relative_intensity": 3, "raman_active": false, "kinetic_energy": "Cl 68%, Nb 32%", "motion": "stretches Nb–Cl"}, {"frequency_cm-1": 332, "symmetry": "Au (∥ c)", "relative_intensity": 43, "raman_active": false, "kinetic_energy": "Cl 66%, Nb 34%", "motion": "stretches Nb–Cl"}, {"frequency_cm-1": 336, "symmetry": "Eu (⊥ c)", "relative_intensity": 87, "raman_active": false, "kinetic_energy": "Cl 66%, Nb 34%", "motion": "stretches Nb–Cl"}, {"frequency_cm-1": 339, "symmetry": "Au (∥ c)", "relative_intensity": 0, "raman_active": false, "kinetic_energy": "Cl 70%, Nb 30%", "motion": "stretches Nb–Cl"}, {"frequency_cm-1": 351, "symmetry": "Ag", "relative_intensity": null, "raman_active": true, "kinetic_energy": "Cl 73%, Nb 27%", "motion": "stretches Nb–Cl"}, {"frequency_cm-1": 362, "symmetry": "Eg", "relative_intensity": null, "raman_active": true, "kinetic_energy": "Cl 54%, Nb 46%", "motion": "stretches Nb–Cl"}, {"frequency_cm-1": 367, "symmetry": "Ag", "relative_intensity": null, "raman_active": true, "kinetic_energy": "Cl 55%, Nb 44%", "motion": "stretches Nb–Cl"}]}, "structure": {"cell": {"a": 9.202, "c": 25.345}, "sites": [["Tl", "6c", 0, 0, 0.278], ["Nb", "18f", 0.0439, 0.2016, 0.547], ["V", "3a", 0, 0, 0], ["Cl", "18f", 0.029, 0.2409, 0.9419], ["Cl", "18f", 0.0482, 0.2442, 0.1675], ["Cl", "18f", 0.0508, 0.2364, 0.389]], "relaxed_in": "r²SCAN+U (U = 1 eV on V)", "starting_structure": "a measured one from the Crystallography Open Database"}, "ground_state": {"method": "r²SCAN+U", "program": "dft", "energy_above_hull_meV_per_atom": 2, "magnetic_order": "ferromagnetic", "kind_of_order_is_decided_in_this_method": false}, "notes_on_the_results": {"notes": ["Those differ slightly, which adds to the error of any difference between the runs, and can by itself fail a check.", "The second strongest line, at 336 cm⁻¹, is 87% as strong as the strongest, so a small error could make them change places.", "The Born charges, as means over directions and each element's atoms, are 2.08 for Tl, 2.05 for Nb, 2.52 for V and −1.06 for Cl. A line's dipole needn't follow from the mean Born charges, since their principal values run from 1.42 to 3.28 for Nb and from −2.58 to −0.23 for Cl.", "The remaining notes are on the crystal's structure and ground state.", "The magnetic order is undecided, since the lowest states are too close to rank with confidence. The spins lie 9.2 Å or more apart and hardly couple, so they would be paramagnetic at all but the lowest temperatures."]}, "run_times": {"this_property": ["r²SCAN+U finite-difference Γ-point phonons with their ground state (27 atoms, 50 k-points, spin-polarised): 26 min on 16 vCPUs (Intel Xeon).", "r²SCAN+U single point with Berry-phase polarisation, 28 runs (27 atoms, 4×4×4 k-mesh, spin-polarised): 36 s to 7.8 min each on 16 vCPUs, summing to 53 min.", "HSE06 single point (27 atoms, 16 k-points, spin-polarised): 6.5 min on 16 vCPUs (Intel Xeon).", "HSE06 DFPT permittivity and Born charges with their ground state (27 atoms, 16 k-points, further k-points of its own for the field's response, spin-polarised): 25 min on 32 vCPUs (Intel Xeon).", "r²SCAN+U finite-difference Γ-point phonons with their ground state (27 atoms, 196 k-points, spin-polarised): 2.2 h on 16 vCPUs (Intel Xeon).", "Together these used 72 vCPU-hours."]}}